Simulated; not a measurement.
{"formula": "Nb2VTe2Se4", "space_group": "P3m1", "property": "band gap", "method": {"name": "HSE06, without phonons or spin–orbit coupling", "program": "dft", "known_error": "In our tests HSE06 left no gap in two magnets that are measured to have one of about 1 eV or more."}, "notes": ["The calculation keeps the crystal's symmetry, so it could miss a gap that needs orbitals or charges to order, or atoms to pair.", "Spin–orbit coupling, which is left out, can open a gap in a partly filled 4d or 5d shell.", "The remaining notes are on the crystal's structure and ground state.", "Without a U, r²SCAN+rVV10 can turn an insulating sulfide or selenide with moments into a metal, as r²SCAN did GaV₄S₈ in our tests, though most such metals had no gap in HSE06 either.", "r²SCAN+rVV10 can give a metal moments that are too large, or that the real one lacks, and can choose the wrong order."], "caution": "The crystal's structure or ground state is in some doubt; see the notes after the results.", "structure": {"cell": {"a": 3.506, "c": 20.572}, "sites": [["Nb", "1a", 0, 0, 0], ["Nb", "1b", "1/3", "2/3", 0.3142], ["V", "1a", 0, 0, 0.6433], ["Te", "1b", "1/3", "2/3", 0.5575], ["Te", "1b", "1/3", "2/3", 0.7291], ["Se", "1a", 0, 0, 0.2338], ["Se", "1a", 0, 0, 0.395], ["Se", "1b", "1/3", "2/3", 0.0805], ["Se", "1b", "1/3", "2/3", 0.9193]], "relaxed_in": "r²SCAN+rVV10", "starting_structure": "a calculated one from the Alexandria database"}, "values": {"band_gap_eV": 0.0}, "ground_state": {"method": "r²SCAN+rVV10", "program": "dft", "energy_above_hull_meV_per_atom": 97, "band_gap_eV": 0.0, "band_gap_with_spin_orbit_eV": 0.0, "magnetic_order": "ferrimagnetic", "kind_of_order_is_decided_in_this_method": false}, "notes_on_the_results": {"notes": ["The valence and conduction bands overlap, by at least 0.16 eV.", "It isn't counted as a half-metal in HSE06: the minority spin has a gap of 0.37 eV, but the Fermi level lies at or beyond its upper edge.", "The remaining notes are on the crystal's structure and ground state.", "The magnetic order is undecided, since the lowest states are too close to rank with confidence."]}, "run_times": {"this_property": ["HSE06 single point with band energies (9 atoms, 144 k-points, bands at 4 k-points, spin-polarised): 1.8 min on 16 vCPUs (AMD EPYC).", "HSE06 single point with band energies (9 atoms, 144 k-points, bands at 4 k-points, spin-polarised): 3.1 min on 32 vCPUs (Intel Xeon).", "PBEsol+U single point (9 atoms, 16 k-points, spin-polarised): 33 s on 4 vCPUs (Intel Xeon).", "PBEsol+U search for the lowest filling of the orbitals (9 atoms, 16 k-points, spin-polarised, light settings): 81 s on 4 vCPUs (Intel Xeon).", "PBEsol+U single point, 5 runs (9 atoms, 16 k-points, spin-polarised): 11 to 48 s each on 4 vCPUs (Intel Xeon), summing to 2.5 min.", "Together these used 2.4 vCPU-hours."]}}